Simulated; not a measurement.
{"formula": "CaY3", "space_group": "P4/mmm", "property": "a calculation that gave no result", "of": {"calculation": "magnetocrystalline anisotropy", "settings": {"functional": "r2SCAN", "self-consistent": false}}, "method": {"name": "magnetocrystalline anisotropy, for the crystal as relaxed in r²SCAN", "program": "dft"}, "caution": "The crystal's structure or ground state is in some doubt; see the notes after the results.", "structure": {"cell": {"a": 3.69, "c": 10.43}, "sites": [["Ca", "1a", 0, 0, 0], ["Y", "1b", 0, 0, 0.5], ["Y", "2h", 0.5, 0.5, 0.268]], "relaxed_in": "r²SCAN", "starting_structure": "a calculated one from the Alexandria database"}, "ground_state": {"method": "r²SCAN", "program": "dft", "energy_above_hull_meV_per_atom": 112, "magnetic_order": "antiferromagnetic"}, "notes_on_the_results": {"notes": ["The anisotropy is not settled, since the spins' response to spin–orbit coupling could not be solved.", "The remaining notes are on the crystal's structure and ground state.", "Another structure of this formula, one from Alexandria in space group P-6m2, lies 72 meV per atom below the crystal.", "DFT often gives a metal weak moments that the real one lacks, so this one's may not be real.", "In its magnetic order, a distortion shifts atoms by up to 0.01 Å, which is averaged out in the structure that is given."]}, "run_times": {"this_calculation": ["r²SCAN single point with force-theorem magnetic anisotropy, stopped by an error, 2 runs (8 atoms, 150 k-points, spin-polarised): 2.5 to 3.5 min each on 16 vCPUs (Intel Xeon)."]}}